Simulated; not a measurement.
{"formula": "Cs2RbInP2", "space_group": "Ibam", "property": "point defect", "of": {"defect": "Ba on Cs's site"}, "method": {"name": "DD-RSH-CAM supercell at one k-point, with the atoms held where r²SCAN+rVV10 left them after a search in PBEsol, and corrected for its size", "program": "VASP 6.6.1, with our DFT code for the band gap and the permittivities, and pydefect 0.10.1 for the correction", "known_error": "Seventeen donors' levels were 0.19 eV from measured ones on average, but the six deeper than 0.1 eV were 0.4 off and the worst 1.7."}, "notes": ["Charges from +1 to −1 were calculated, in a supercell of 48 atoms whose images lie 10.4 Å apart. There, at one mean-value k-point, away from Γ, VASP relaxed twelve defect structures with PBEsol, and then, with r²SCAN+rVV10, the best at each charge that the defect held. A relaxation stops, often at its first step in the second functional, once it is predicted to gain under 4 meV more in the first or 8 meV in the second, and that gain is counted. One that runs out of steps may have up to 50 meV left. The size correction (after Kumagai and Oba) uses a static permittivity of 9.5 to 14.1 by axis.", "Only the nearest neighbours are listed, so longer bonds may be left out.", "A shallow level's depth isn't the hybrid's own, since the model takes its mass and permittivity from the study in r²SCAN.", "The remaining notes are on the crystal's structure and ground state.", "The gap in r²SCAN+rVV10 is typically 20 to 30% too narrow, by our tests."], "structure": {"cell": {"a": 7.793, "b": 15.658, "c": 6.931}, "sites": [["Cs", "8j", 0.2345, 0.3218, 0], ["Rb", "4a", 0, 0, 0.25], ["In", "4b", 0.5, 0, 0.25], ["P", "8j", 0.1808, 0.5909, 0]], "relaxed_in": "r²SCAN+rVV10", "starting_structure": "a calculated one from the Alexandria database"}, "values": {"host_band_gap_eV": 1.92, "stable_charges": [1, 0], "transition_levels": [{"charges": "+1/0", "above_valence_band_eV": 1.89, "below_conduction_band_eV": 0.03, "kind": "shallow donor"}]}, "ground_state": {"method": "r²SCAN+rVV10", "program": "our DFT code", "energy_above_hull_meV_per_atom": 0, "magnetic_order": "none"}, "notes_on_the_results": {"notes": ["VASP then ran DD-RSH-CAM on three of the defect's structures and on the perfect cell, with the atoms held. Those are the states that were stable in r²SCAN or might become so, and the hybrid hasn't tested any other charge. The valence-band top is the perfect cell's highest level, moved by r²SCAN's step from its k-point to the true top, and the gap of 1.9 eV is DD-RSH-CAM's by our DFT code. DD-RSH-CAM's share of exact exchange falls from 100% at short range to 17% at long range, which is the inverse of the crystal's electronic permittivity, and is half way between at 0.4 Å.", "As the Fermi level rises through the gap, the defect's charge goes from +1 to 0. (+1/0) is shallow: no deeper state of its electron was found, and a hydrogen-like model with a calculated band mass of 0.22 free-electron masses binds it by roughly 0.025 eV. No negative state was found to be stable in the gap (though the crossing (+1/−1) lies only 0.16 eV inside the conduction band).", "Counting from the valence-band top, the study from r²SCAN+rVV10's energies, in HSE06's gap of 1.6 eV, has (+1/0) shallow, about 0.025 eV from the conduction-band bottom by a hydrogen-like model.", "At a charge of +1, it has 5 P at 3.10 to 3.96 Å, 2 In at 3.53 to 3.56 Å, 2 Rb at 4.04 Å and 1 Cs at 4.31 Å, where Cs had 5 P at 3.51 to 4.23 Å, 2 In at 3.76 Å, 2 Rb at 3.88 Å and 2 Cs at 4.14 Å (of which 1 Cs is now 4.34 Å away), and lies 0.3 Å off the site."]}, "run_times": {"this_property": ["Our DFT code, r²SCAN DFPT permittivity and Born charges with their ground state (12 atoms, 48 k-points, further k-points of its own for the field's response): 56 s on 16 vCPUs (Intel Xeon).", "Our DFT code, RPA@r²SCAN dielectric matrix at one q-point with its ground state (12 atoms, 3 k-points, 1,764 empty bands, 150 eV screening cutoff): 2.2 min on 16 vCPUs (Intel Xeon).", "Our DFT code, DD-RSH-CAM single point (12 atoms, 32 k-points): 2.0 min on 16 vCPUs (Intel Xeon).", "Our DFT code, DD-RSH-CAM's screened stand-in single point with band energies (12 atoms, 32 k-points, bands at 2 k-points): 2.9 min on 16 vCPUs (Intel Xeon).", "Our DFT code, r²SCAN single point, 2 runs (12 atoms): 11 s (24 k-points) and 16 s (96 k-points) on 4 vCPUs (Intel Xeon).", "Our DFT code, r²SCAN single point with band energies, 3 runs (12 atoms): from 14 s (48 k-points, bands at 4 k-points) to 22 s (24 k-points, bands at 30 k-points) on 4 vCPUs (Intel Xeon), summing to 52 s.", "Our DFT code, HSE06 single point with band energies (12 atoms, 32 k-points, bands at 2 k-points): 1.7 min on 16 vCPUs (AMD EPYC).", "Our DFT code, r²SCAN DFPT Γ-point phonons, permittivity and Born charges with their ground state (12 atoms, 48 k-points, further k-points of its own for the field's response): 43 s on 16 vCPUs (AMD EPYC).", "pydefect, finite-size charge corrections, 20 runs: 2 to 4 s each on 4 vCPUs (Intel Xeon), summing to 63 s.", "Its runs, timed or not, include those on the perfect crystal, and the semilocal search for the defect's structures."]}}